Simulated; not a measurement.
{"formula": "Pd3Cu2In2", "space_group": "C2/m", "property": "relaxed structure and formation energy", "method": {"name": "r²SCAN", "program": "dft", "known_error": "On alloys and other crystals with few anions or none in our tests, it missed measured formation enthalpies by 0.05 eV per atom and volumes by 1.5% on average. Its competing phases and elements may have used any of our builds. Put on one zero, their energies agreed within 0.13 meV per atom in nine of ten, but about one magnetic run in fifty ended in another state."}, "notes": ["A learned potential took the relaxation's first steps, and DFT finished it. No distortion of lower symmetry was looked for, except any that an order of spins or orbitals brings, so the crystal may be unstable against one.", "The hull is built from a list of measured and predicted phases of these elements, in the same method. Most of those were relaxed by a learned potential and then loosely by DFT, which in a few left the potential's cell as it was.", "In our tests the cohesive energies of 22 transition metals missed by 0.4 eV per atom on average, and a compound carries its elements' errors in proportion.", "The states at the Fermi level are averaged over about 0.1 eV.", "A label such as Pd1 counts that element's sites, in the structure's order.", "The formation energy is relative to fcc Pd (ferromagnetic in r²SCAN, unlike the real metal; the moments lower that metal by about 10 meV per Pd atom), fcc Cu and tetragonal In.", "Our list of phases has no other structure of this formula, so none was compared."], "values": {"formation_energy_eV_per_atom": -0.353, "energy_above_hull_meV_per_atom": 67, "cohesive_energy_eV_per_atom": 3.91, "band_gap_eV": 0.0, "states_at_fermi_level_per_eV_per_atom": 0.33, "unenhanced_sommerfeld_coefficient_mJ_per_K2_per_mol_of_atoms": 0.77, "density_g_per_cm3": 10.38, "volume_Å3_per_atom": 15.45, "magnetic_order": "none", "dimensions_of_bonding": 3, "is_polar": false, "nearest_neighbours_Å": {"Cu–Cu": 2.43, "Cu–In": 2.65, "Pd–Cu": 2.69}, "neighbours": {"Pd1": "2 Cu at 2.69 Å, 6 In (4 at 2.76 and 2 at 2.93 Å) and 4 Pd at 2.97 Å [cuboctahedron]", "Pd2": "5 Cu (1 at 2.69, 2 at 2.78 and 2 at 2.80 Å), 4 In (2 at 2.72, 1 at 2.73 and 1 at 2.85 Å) and 3 Pd (1 at 2.80 and 2 at 2.97 Å) [cuboctahedron]", "Cu": "3 Cu (1 at 2.43 and 2 at 2.98 Å), 3 In (1 at 2.65 and 2 at 2.80 Å) and 6 Pd (2 at 2.69, 2 at 2.78 and 2 at 2.80 Å) [cuboctahedron]", "In": "3 Cu (1 at 2.65 and 2 at 2.80 Å), 7 Pd at 2.72 to 2.93 Å and 2 In at 3.22 Å"}, "lowest_mixture_of_other_formulas": [{"formula": "Pd13In9", "space_group": "P-3m1", "share_of_atoms": 0.629, "formation_energy_eV_per_atom": -0.588, "structure_is_by_analogy": true}, {"formula": "Cu", "share_of_atoms": 0.257}, {"formula": "Pd2CuIn", "space_group": "I4/mmm", "share_of_atoms": 0.114, "formation_energy_eV_per_atom": -0.442, "structure_is_from": "OQMD"}], "energy_above_that_mixture_meV_per_atom": 67}, "structure": {"cell": {"a": 8.421, "b": 4.173, "c": 6.281, "beta": 101.41}, "sites": [["Pd", "2a", 0, 0, 0], ["Pd", "4i", 0.4064, 0, 0.2894], ["Cu", "4i", 0.1246, 0, 0.4293], ["In", "4i", 0.2992, 0, 0.8292]], "relaxed_in": "r²SCAN", "before_relaxation": {"source": "a calculated one from the Alexandria database", "space_group": "C2/m", "cell": {"a": 8.473, "b": 4.209, "c": 6.439, "beta": 102.18}, "sites": [["Pd", "2a", 0, 0, 0], ["Pd", "4i", 0.4089, 0, 0.2888], ["Cu", "4i", 0.1256, 0, 0.4288], ["In", "4i", 0.2974, 0, 0.8309]]}}, "notes_on_the_results": {"notes": ["No lower state came from starting with parallel spins."]}, "run_times": {"relaxation_and_ground_state": ["The learned potential PET-MAD, first guess at the structure, which DFT may not use (7 atoms): 17 s on 4 vCPUs (AMD EPYC).", "r²SCAN single point, 5 runs (7 atoms): from 10 s (100 k-points, spin-polarised) to 25 s (810 k-points) on 4 vCPUs, summing to 80 s.", "r²SCAN relaxation, 2 runs (7 atoms): 14 s (400 k-points, 7 steps) and 17 s (810 k-points, 5 steps) on 16 vCPUs (AMD EPYC).", "r²SCAN single point with band energies (7 atoms, 480 k-points, bands at 516 k-points): 10 s on 16 vCPUs (AMD EPYC).", "Together these used 17 vCPU-minutes."]}}